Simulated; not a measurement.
{"formula": "CaCl2", "space_group": "Pnnm", "property": "relaxed structure and formation energy", "method": {"name": "r²SCAN+rVV10", "program": "dft", "known_error": "On compounds with a large volume per atom in our tests, it missed measured formation enthalpies by 0.06 eV per atom and volumes by 1.7% on average. Its competing phases and elements may have used any of our builds. Put on one zero, their energies agreed within 0.13 meV per atom in nine of ten, but about one magnetic run in fifty ended in another state."}, "notes": ["A learned potential took the relaxation's first steps, and DFT finished it. No distortion of lower symmetry was looked for, except any that an order of spins or orbitals brings, so the crystal may be unstable against one.", "The hull is built from a list of measured and predicted phases of these elements, in the same method. Most of those were relaxed by a learned potential and then loosely by DFT, which in a few left the potential's cell as it was.", "The formation energy is relative to fcc Ca and Cl₂ molecules.", "A real form can lie above another if it is made at high pressure or temperature. DFT can also misrank two forms, as r²SCAN puts rutile above anatase, and hcp Co above bcc.", "The gap of a halide in r²SCAN+rVV10 is typically 25 to 35% too narrow, by our tests."], "structure": {"cell": {"a": 6.16, "b": 6.463, "c": 4.124}, "sites": [["Ca", "2a", 0, 0, 0], ["Cl", "4g", 0.2628, 0.3402, 0]], "relaxed_in": "r²SCAN+rVV10", "before_relaxation": {"source": "a measured one from the Crystallography Open Database", "space_group": "Pnnm", "cell": {"a": 6.24, "b": 6.43, "c": 4.2}, "sites": [["Ca", "2a", 0, 0, 0], ["Cl", "4g", 0.275, 0.325, 0]]}}, "values": {"formation_energy_eV_per_atom": -2.799, "energy_above_hull_meV_per_atom": 10, "cohesive_energy_eV_per_atom": 4.41, "band_gap_eV": 6.03, "gap_is_direct": true, "least_direct_gap_eV": 6.03, "density_g_per_cm3": 2.24, "volume_Å3_per_atom": 27.36, "magnetic_order": "none", "dimensions_of_bonding": 3, "is_polar": false, "nearest_neighbours_Å": {"Ca–Cl": 2.73}, "neighbours": {"Ca": "6 Cl at 2.73 Å [CaCl₆ octahedron, angles 82 to 98°]", "Cl": "3 Ca at 2.73 Å"}, "lowest_mixture_of_other_formulas": [{"formula": "Ca6Cl13", "space_group": "C2/c", "share_of_atoms": 0.974, "formation_energy_eV_per_atom": -2.621, "structure_is_by_analogy": true}, {"formula": "Ca", "share_of_atoms": 0.026}], "energy_above_that_mixture_meV_per_atom": -244}, "measured": ["Measured at an unlisted temperature: a = 6.240 Å, b = 6.430 Å and c = 4.200 Å (Zeitschrift für Kristallographie 90, 374, 1935; COD 1011280). Cells that old were often given in kX units, and so may be 0.2% too short. The relaxed volume is 2.6% smaller. In the measured cell, the relaxed fractional coordinates put every atom within 0.13 Å of its measured place.", "The measured enthalpy of formation is −2.749 eV per atom, at 298 K, taken here to be of the form with space group Pnnm (quoted by Vasiliu et al., The Journal of Physical Chemistry A, 2018).", "The measured heat capacity is 24.3 J/(K·mol of atoms), at 298 K, from a thermochemical table (quoted by the CRC Handbook of Chemistry and Physics, 2000).", "The measured standard entropy is 36.13 J/(K·mol of atoms), at 298 K, from a thermochemical table (quoted by the CRC Handbook of Chemistry and Physics, 2000).", "A measured enthalpy of formation is usually for about 298 K, and from the elements in their standard states. It includes zero-point motion and the heat that the compound and its elements take up from 0 K, which a calculated formation energy leaves out.", "Measured: band gap 10.5 eV (single crystal, XPS and quantum yield).", "Measured: cohesive energy 1217.4 kJ/mol (298 K, enthalpy of atomisation at 298.15 K).", "Measured: cohesive energy 290.7 kcal/mol.", "Measured: density 2.15 g/cm³ (hydrophilite).", "Measured: formation enthalpy -795.4 kJ/mol (298 K).", "Measured: formation enthalpy -795.7 kJ/mol (298 K, experimental value from the JANAF tables).", "Measured: formation enthalpy -795 kJ/mol (standard enthalpy, from Born-Haber cycle data).", "Measured: volume 28.09 Å³/atom (diffraction)."], "notes_on_the_results": {"notes": ["Through its 6 Cl, Ca shares edges with 2 Ca, and corners with 8 Ca (Ca–Cl–Ca 128°).", "The crystal lies 10 meV per atom above another structure of this formula, one built by analogy in space group Pbca. That structure has a formation energy of −2.808 eV per atom and 24.5 Å³ per atom, and is listed with 24 atoms in its primitive cell. On its own mesh of k-points, that structure's gap is 6.1 eV in r²SCAN+rVV10.", "No moments survive from a start with parallel spins.", "The band gap is direct, at Γ."]}, "run_times": {"relaxation_and_ground_state": ["r²SCAN+rVV10 single point, 2 runs (6 atoms): 4 s (54 k-points, spin-polarised) and 7 s (240 k-points) on 4 vCPUs (Intel Xeon).", "r²SCAN+rVV10 relaxation (6 atoms, 54 k-points, 5 steps): 6 s on 4 vCPUs (Intel Xeon).", "r²SCAN+rVV10 single point with band energies, 2 runs (6 atoms, 54 k-points): 3 s (bands at 4 k-points) and 7 s (bands at 87 k-points) on 4 vCPUs (AMD EPYC).", "Together these used 1.8 vCPU-minutes."]}}